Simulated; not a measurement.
{"formula": "RbK(OH)Cl", "space_group": "P2_1/m", "property": "spin–orbit splittings at the band edges", "method": {"name": "r²SCAN with spin–orbit coupling", "program": "dft", "known_error": "In our tests on 11 semiconductors with no atom heavier than tellurium, r²SCAN's split-off energies were typically 5% under the measured ones (in Carrier and Wei, arXiv:cond-mat/0403409), while its gaps are usually too narrow, and its spin splittings have had only one test against measurement (Sakano et al., arXiv:1205.3005)."}, "notes": ["The bands, and so the gap, were made self-consistent with spin–orbit coupling, with no atom moved.", "The crystal has an inversion, which with time reversal keeps every level twofold, so no band's spins are split.", "Coordinates of k are in the reciprocal axes of the conventional cell.", "The remaining notes are on the crystal's structure and ground state.", "The gap in r²SCAN is typically 20 to 30% too narrow, by our tests."], "values": {"r²SCAN_gap_without_the_coupling_eV": 4.43, "r²SCAN_gap_with_the_coupling_eV": 4.43, "valence_top_at": "near k = (0.53, 0.47, −0.42)", "conduction_bottom_at": "Γ", "valence_spin_splitting_meV": 0, "valence_spin_splitting_coefficient_α_eV_Å": 0, "conduction_spin_splitting_meV": 0, "conduction_spin_splitting_coefficient_α_eV_Å": 0}, "structure": {"cell": {"a": 6.412, "b": 4.323, "c": 8.399, "beta": 106.09}, "sites": [["Rb", "2e", 0.2298, 0.25, 0.4534], ["K", "2e", 0.2106, 0.25, 0.8863], ["O", "2e", 0.7979, 0.25, 0.3234], ["H", "2e", 0.6432, 0.25, 0.2735], ["Cl", "2e", 0.6892, 0.25, 0.8242]], "relaxed_in": "r²SCAN", "starting_structure": "a calculated one from the Open Quantum Materials Database"}, "ground_state": {"method": "r²SCAN", "program": "dft", "energy_above_hull_meV_per_atom": 19, "magnetic_order": "none"}, "notes_on_the_results": {"notes": ["Without the coupling, neither edge is a threefold level that lies clear of the other bands, so no split-off energy is given."]}, "run_times": {"this_property": ["r²SCAN+SOC single point with band energies (10 atoms, 50 k-points, with a search for the band edges over many further k-points): 16 s on 16 vCPUs (Intel Xeon)."]}}